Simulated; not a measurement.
{"formula": "Ba2AuF6", "space_group": "Cmce", "property": "electric field gradients and quadrupole couplings", "method": {"name": "r²SCAN", "program": "dft", "known_error": "These runs use the DFT code's usual PAW data, as the ground state did."}, "notes": ["The gradients are for atoms at rest. Vzz is the tensor's principal value of largest size. A coupling is the size of eQVzz/h, for the isotope's tabulated quadrupole moment Q (Stone, IAEA, INDC(NDS)-0833, 2021). A site's number counts its element's sites in the structure's order.", "Spin–orbit coupling is left out, which can move the gradients at and beside Au. In our tests it moved some heavy elements' by next to nothing, and Bi's in Bi₂Se₃ by over half.", "The gradients are those of the magnetic state, whose order, uneven filling of the orbitals or slight distortion can give a site a gradient or an asymmetry that the structure's symmetry forbids. Where it makes a site's atoms differ, the largest is given. An NQR line leaves out the hyperfine field of that order, which would split it.", "The remaining notes are on the crystal's structure and ground state.", "r²SCAN can choose the wrong magnetic order, or give one to a crystal that really has none."], "caution": "Some of these results are doubtful; see the notes after them.", "values": {"sites": {"Ba": {"Vzz_1e21_V_per_m2": 5.13, "asymmetry": 0.59, "isotope": "137Ba", "quadrupole_coupling_size_MHz": 29.3, "highest_NQR_line_MHz": 15.4}, "Au": {"Vzz_1e21_V_per_m2": 5.84, "asymmetry": 0.57, "Vzz_axis": "at 90° to its shortest bond (to F)", "isotope": "197Au", "quadrupole_coupling_size_MHz": 77.2, "highest_NQR_line_MHz": 40.7}, "F1": {"Vzz_1e21_V_per_m2": 12.9, "asymmetry": 0.13}, "F2": {"Vzz_1e21_V_per_m2": 0.58, "asymmetry": 1.0}, "F3": {"Vzz_1e21_V_per_m2": 11.3, "asymmetry": 0.14}}}, "structure": {"cell": {"a": 15.114, "b": 6.602, "c": 6.112}, "sites": [["Ba", "8d", 0.3403, 0, 0], ["Au", "4a", 0, 0, 0], ["F", "8d", 0.137, 0, 0], ["F", "8e", 0.25, 0.2484, 0.25], ["F", "8f", 0, 0.1891, 0.5869]], "relaxed_in": "r²SCAN", "starting_structure": "a guess, made by putting other elements into another crystal's structure, and relaxing or resizing it with learned potentials"}, "ground_state": {"method": "r²SCAN", "program": "dft", "energy_above_hull_meV_per_atom": 79, "magnetic_order": "ferromagnetic", "kind_of_order_is_decided_in_this_method": false}, "notes_on_the_results": {"notes": ["By Löwdin's projections in the DFT code, Au's d orbitals hold 9.24 electrons, and dxy + dx²−y² − (dxz + dyz)/2 − dz² is −0.39, with z along the axis of Vzz. These counts move charge from anions to cations, so they compare only between sites with like neighbours, and to about 0.03 electron. A positive imbalance makes Vzz more positive, but uneven p orbitals, which aren't counted, often outweigh it.", "The gradient at Au is less sure than the known error says. Those of linear gold(I) were 11 to 38% too small, and those of square-planar gold(III) up to 1.9 mm/s off, most of all where the measured one is near zero.", "Where the asymmetry is near 1, Vzz's sign and axis say little.", "The remaining notes are on the crystal's structure and ground state.", "The magnetic order is undecided, since the lowest states are too close to rank with confidence.", "Without a U, the gap in r²SCAN of a compound with moments on an open d shell can be several times too narrow."]}, "run_times": {"this_property": ["r²SCAN single point with electric field gradients (18 atoms, 120 k-points, spin-polarised): 1.8 min on 4 vCPUs (Intel Xeon).", "r²SCAN single point (18 atoms, 120 k-points, spin-polarised): 25 s on 16 vCPUs (AMD EPYC).", "Together these used 14 vCPU-minutes."]}}